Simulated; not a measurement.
{"formula": "ZrW2O8", "space_group": "P2_13", "property": "Raman spectrum", "method": {"name": "harmonic modes at Γ, from force constants, Born charges and Raman tensors by perturbation theory in r²SCAN, with Placzek's formula for a powder's areas at 532 nm and 300 K, off resonance", "program": "The DFT code, with our own scripts for the modes, their symmetries and their areas", "known_error": "In our tests on 40 insulators, half of 110 measured Raman lines were met within 1.4%, and nine in ten within 7%; the line of largest area was the one that is measured strongest in 8 of 10 crystals (whose spectra we took from memory), and no efficiency was set against a measured one."}, "notes": ["Strongest means of largest area. Widths aren't calculated, and a narrow line may stand taller.", "Only a few kinds of bond are examined in naming a mode's motion, so it may also stretch others.", "Polar modes are given at their transverse frequencies, with only the Raman area that is scattered within about 15 cm⁻¹ of those. Their longitudinal and oblique waves scatter at other frequencies, and are left out of the lines, the total and the shares.", "The values leave out spin–orbit coupling.", "The remaining notes are on the crystal's structure and ground state.", "In a wide-gap oxide of Ti, V, Nb, Ta, Mo or W, the gap in r²SCAN is typically 0 to 15% below the measured edge of absorption, by our tests."], "caution": "Some of these results are doubtful; see the notes after them.", "structure": {"cell": {"a": 9.21}, "sites": [["Zr", "4a", 0.2516, 0.2516, 0.2516], ["W", "4a", 0.5914, 0.5914, 0.5914], ["W", "4a", 0.8497, 0.8497, 0.8497], ["O", "4a", 0.484, 0.484, 0.484], ["O", "4a", 0.7409, 0.7409, 0.7409], ["O", "12b", 0.036, 0.8064, 0.8166], ["O", "12b", 0.0442, 0.3036, 0.188]], "relaxed_in": "r²SCAN", "starting_structure": "a measured one from the Crystallography Open Database"}, "values": {"lines_allowed_by_symmetry": 54, "strongest_line_cm-1": 794, "strongest_line_percent_of_area": 20, "strongest_line_efficiency_1e-9_per_cm_per_sr": 190, "total_efficiency_1e-9_per_cm_per_sr": 950, "lines": [{"frequency_cm-1": 39, "symmetry": "T", "area_percent_of_strongest": null, "kinetic_energy_and_motion": "W 56%, O 28%, Zr 16%; shifts WO₄ groups"}, {"frequency_cm-1": 41, "symmetry": "E", "area_percent_of_strongest": null, "kinetic_energy_and_motion": "W 53%, O 32%, Zr 15%; shifts WO₄ groups"}, {"frequency_cm-1": 54, "symmetry": "A", "area_percent_of_strongest": 2, "kinetic_energy_and_motion": "W 75%, O 22%; shifts WO₄ groups"}, {"frequency_cm-1": 63, "symmetry": "T", "area_percent_of_strongest": 2, "kinetic_energy_and_motion": "W 62%, O 34%; shifts WO₄ groups"}, {"frequency_cm-1": 68, "symmetry": "T", "area_percent_of_strongest": 2, "kinetic_energy_and_motion": "O 67%, W 30%"}, {"frequency_cm-1": 73, "symmetry": "A", "area_percent_of_strongest": 35, "kinetic_energy_and_motion": "W 74%, O 25%; shifts WO₄ groups"}, {"frequency_cm-1": 75, "symmetry": "T", "area_percent_of_strongest": "<1", "kinetic_energy_and_motion": "O 66%, W 29%; turns WO₄ groups"}, {"frequency_cm-1": 92, "symmetry": "T", "area_percent_of_strongest": 11, "kinetic_energy_and_motion": "W 74%, O 26%; shifts WO₄ groups"}, {"frequency_cm-1": 96, "symmetry": "E", "area_percent_of_strongest": 1, "kinetic_energy_and_motion": "O 57%, W 39%; shifts WO₄ groups"}, {"frequency_cm-1": 101, "symmetry": "T", "area_percent_of_strongest": "<1", "kinetic_energy_and_motion": "O 72%, W 24%; turns WO₄ groups"}, {"frequency_cm-1": 129, "symmetry": "A", "area_percent_of_strongest": "<1", "kinetic_energy_and_motion": "O 77%, Zr 17%; turns WO₄ groups"}, {"frequency_cm-1": 130, "symmetry": "T", "area_percent_of_strongest": "<1", "kinetic_energy_and_motion": "O 86%; turns WO₄ groups"}, {"frequency_cm-1": 144, "symmetry": "E", "area_percent_of_strongest": 34, "kinetic_energy_and_motion": "O 87%; turns WO₄ groups"}, {"frequency_cm-1": 162, "symmetry": "T", "area_percent_of_strongest": "<1", "kinetic_energy_and_motion": "O 93%; turns WO₄ groups"}, {"frequency_cm-1": 170, "symmetry": "E", "area_percent_of_strongest": "<1", "kinetic_energy_and_motion": "O 49%, W 38%"}, {"frequency_cm-1": 174, "symmetry": "T", "area_percent_of_strongest": "<1", "kinetic_energy_and_motion": "O 59%, W 30%"}, {"frequency_cm-1": 180, "symmetry": "T", "area_percent_of_strongest": "<1", "kinetic_energy_and_motion": "O 62%, W 24%"}, {"frequency_cm-1": 191, "symmetry": "T", "area_percent_of_strongest": "<1", "kinetic_energy_and_motion": "O 54%, Zr 29%, W 17%"}, {"frequency_cm-1": 208, "symmetry": "A", "area_percent_of_strongest": 1, "kinetic_energy_and_motion": "O 98%; turns WO₄ groups"}, {"frequency_cm-1": 229, "symmetry": "T", "area_percent_of_strongest": "<1", "kinetic_energy_and_motion": "O 55%, Zr 40%"}, {"frequency_cm-1": 237, "symmetry": "E", "area_percent_of_strongest": 12, "kinetic_energy_and_motion": "O 51%, Zr 46%"}, {"frequency_cm-1": 239, "symmetry": "T", "area_percent_of_strongest": "<1", "kinetic_energy_and_motion": "O 47%, Zr 46%"}, {"frequency_cm-1": 243, "symmetry": "A", "area_percent_of_strongest": 4, "kinetic_energy_and_motion": "Zr 53%, O 42%"}, {"frequency_cm-1": 260, "symmetry": "T", "area_percent_of_strongest": "<1", "kinetic_energy_and_motion": "O 50%, Zr 45%"}, {"frequency_cm-1": 286, "symmetry": "E", "area_percent_of_strongest": "<1", "kinetic_energy_and_motion": "O 83%, W 16%; bends WO₄ groups"}, {"frequency_cm-1": 289, "symmetry": "A", "area_percent_of_strongest": "<1", "kinetic_energy_and_motion": "O 73%, Zr 16%; bends WO₄ groups"}, {"frequency_cm-1": 290, "symmetry": "T", "area_percent_of_strongest": "<1", "kinetic_energy_and_motion": "O 66%, W 25%; bends WO₄ groups"}, {"frequency_cm-1": 299, "symmetry": "T", "area_percent_of_strongest": "<1", "kinetic_energy_and_motion": "O 84%; bends WO₄ groups"}, {"frequency_cm-1": 300, "symmetry": "T", "area_percent_of_strongest": 4, "kinetic_energy_and_motion": "O 78%; bends WO₄ groups"}, {"frequency_cm-1": 305, "symmetry": "T", "area_percent_of_strongest": "<1", "kinetic_energy_and_motion": "O 74%, W 15%; bends WO₄ groups"}, {"frequency_cm-1": 309, "symmetry": "E", "area_percent_of_strongest": 6, "kinetic_energy_and_motion": "O 88%; bends WO₄ groups"}, {"frequency_cm-1": 318, "symmetry": "T", "area_percent_of_strongest": "<1", "kinetic_energy_and_motion": "O 84%; bends WO₄ groups"}, {"frequency_cm-1": 332, "symmetry": "E", "area_percent_of_strongest": 13, "kinetic_energy_and_motion": "O 78%, W 16%; bends WO₄ groups"}, {"frequency_cm-1": 333, "symmetry": "T", "area_percent_of_strongest": 14, "kinetic_energy_and_motion": "O 87%; bends WO₄ groups"}, {"frequency_cm-1": 339, "symmetry": "T", "area_percent_of_strongest": 6, "kinetic_energy_and_motion": "O 89%; bends WO₄ groups"}, {"frequency_cm-1": 352, "symmetry": "A", "area_percent_of_strongest": 8, "kinetic_energy_and_motion": "O 83%; bends WO₄ groups"}, {"frequency_cm-1": 359, "symmetry": "T", "area_percent_of_strongest": "<1", "kinetic_energy_and_motion": "O 89%; bends WO₄ groups"}, {"frequency_cm-1": 383, "symmetry": "T", "area_percent_of_strongest": "<1", "kinetic_energy_and_motion": "O 95%; bends WO₄ groups"}, {"frequency_cm-1": 385, "symmetry": "E", "area_percent_of_strongest": 16, "kinetic_energy_and_motion": "O 97%; bends WO₄ groups"}, {"frequency_cm-1": 391, "symmetry": "T", "area_percent_of_strongest": "<1", "kinetic_energy_and_motion": "O 95%; bends WO₄ groups"}, {"frequency_cm-1": 733, "symmetry": "T", "area_percent_of_strongest": 14, "kinetic_energy_and_motion": "O 89%; stretches W–O antisymmetrically"}, {"frequency_cm-1": 737, "symmetry": "E", "area_percent_of_strongest": 30, "kinetic_energy_and_motion": "O 89%; stretches W–O antisymmetrically"}, {"frequency_cm-1": 754, "symmetry": "T", "area_percent_of_strongest": 1, "kinetic_energy_and_motion": "O 88%; stretches W–O antisymmetrically"}, {"frequency_cm-1": 794, "symmetry": "E", "area_percent_of_strongest": 100, "kinetic_energy_and_motion": "O 89%; stretches W–O antisymmetrically"}, {"frequency_cm-1": 796, "symmetry": "T", "area_percent_of_strongest": 11, "kinetic_energy_and_motion": "O 90%; stretches W–O antisymmetrically"}, {"frequency_cm-1": 863, "symmetry": "A", "area_percent_of_strongest": 5, "kinetic_energy_and_motion": "O 92%; stretches W–O"}, {"frequency_cm-1": 870, "symmetry": "T", "area_percent_of_strongest": 2, "kinetic_energy_and_motion": "O 91%; stretches W–O"}, {"frequency_cm-1": 908, "symmetry": "T", "area_percent_of_strongest": 32, "kinetic_energy_and_motion": "O 92%; stretches W–O antisymmetrically"}, {"frequency_cm-1": 937, "symmetry": "A", "area_percent_of_strongest": 49, "kinetic_energy_and_motion": "O 92%; stretches W–O antisymmetrically"}, {"frequency_cm-1": 1002, "symmetry": "T", "area_percent_of_strongest": "<1", "kinetic_energy_and_motion": "O 93%; stretches W–O antisymmetrically"}, {"frequency_cm-1": 1017, "symmetry": "T", "area_percent_of_strongest": "<1", "kinetic_energy_and_motion": "O 98%; stretches W–O"}, {"frequency_cm-1": 1034, "symmetry": "A", "area_percent_of_strongest": 42, "kinetic_energy_and_motion": "O 98%; stretches W–O"}, {"frequency_cm-1": 1036, "symmetry": "A", "area_percent_of_strongest": 29, "kinetic_energy_and_motion": "O 98%; stretches W–O symmetrically"}, {"frequency_cm-1": 1036, "symmetry": "T", "area_percent_of_strongest": 2, "kinetic_energy_and_motion": "O 97%; stretches W–O"}], "optical_modes_by_where_symmetry_allows_them": {"Raman": "11A + 11E", "Raman and infrared": "32T"}, "mean_electronic_permittivity": 3.38}, "measured": ["The measured highest Raman-active phonon that isn't an LO mode is 1030 cm⁻¹, at 298 K, by Raman scattering (Weck et al., 2017).", "A measured frequency includes anharmonicity, which a harmonic one leaves out, and a mode that the measurement doesn't see can lie higher."], "ground_state": {"method": "r²SCAN", "program": "dft", "energy_above_hull_meV_per_atom": 47, "magnetic_order": "none"}, "notes_on_the_results": {"notes": ["Its lines under 50 cm⁻¹ aren't counted among the strongest, in the shares or in the efficiencies. They lie close to the laser's own line, and their areas go nearly as the inverse square of an unsure frequency. As calculated, and in percent of the strongest line above 50 cm⁻¹, those areas are under 1 at 39 and 26 at 41 cm⁻¹.", "A separate calculation of its harmonic spectrum, by frozen waves, found no imaginary mode at its own wavevectors.", "The remaining notes are on the crystal's structure and ground state.", "Another structure of this formula, one built by analogy with a form of ZrMo₂O₈, in space group C2/m, lies 5 meV per atom below the crystal."]}, "run_times": {"this_property": ["r²SCAN DFPT Γ-point phonons, permittivity and Born charges with their ground state (44 atoms, 3×3×3 k-mesh, further k-points of its own for the field's response): 4.0 min on 16 vCPUs (AMD EPYC).", "r²SCAN DFPT Raman tensors and χ⁽²⁾ with their ground state (44 atoms, 2×2×2 k-mesh, further k-points of its own for the field's response): 2.2 min on 16 vCPUs (AMD EPYC).", "Together these used 99 vCPU-minutes."]}}